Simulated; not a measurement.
{"formula": "CaPt2Ge2", "space_group": "P4/nmm", "property": "optical response and colour of a metal", "method": {"name": "r²SCAN", "program": "dft", "known_error": "In our tests on 21 metals, its reflectance near 633 nm missed the measured one by 4 percentage points in the median, but by 19 to 28 in copper, TiN and AuAl₂, and in an earlier test by 38 in VN."}, "notes": ["The spectrum is that of independent particles, without local fields or spin–orbit coupling. The free electrons' damping isn't calculated, but taken as 0.1 eV. The transitions between bands are smeared by 0.1 eV, and their lifetimes, which would smooth peaks and dips, are left out.", "A reflectance is a flat surface's at normal incidence, and the colour is that of its mirror reflection in daylight. They and ε are means over polarisations. The film is free-standing and has that mean ε, and the sunlight is AM1.5G. The sphere is far smaller than the wavelength, and a value for a range is a mean over photon energy.", "The lowest plasmon is taken as the first energy at which ε₁ rises through zero with an ε₂ under 2, or under 5 if that zero is sharp. The strongest peak of energy loss can lie far higher. Over 8 eV ε₁ often grazes zero, so the plasmon can be many eV wide, and another zero could have counted. Its energy hasn't been tested against measurement."], "values": {"unscreened_plasma_energy_of_free_electrons_eV": 4.88, "least_unscreened_plasma_energy_over_polarisations_eV": 2.03, "polarisation_of_plasmon_and_onset": "across c", "lowest_plasmon_eV": 15.01, "interband_onset_eV": null, "reflectance_percent": {"450 nm": 44, "550 nm": 63, "633 nm": 67, "650 nm": 68}, "permittivity_at_633_nm": {"ε1": -11, "ε2": 13}, "interband_ε2": {"0.5 eV": 49, "0.75 eV": 57, "1 eV": 41, "1.25 eV": 28, "1.5 eV": 26, "2 eV": 12, "3 eV": 6.5, "5 eV": 6.8}, "plasmonic_quality_−ε1/ε2_at_633_nm": 0.85, "colour_CIELAB": {"L*": 83, "a*": -2, "b*": 16, "C*": 16}, "sunlight_absorbed_by_an_opaque_piece_percent": 34, "daylight_through_a_10_nm_film_percent": 38, "width_of_hyperbolic_range_eV": 0.0, "absorption_of_a_small_sphere_in_water_um2_per_um3": {"400 to 700 nm": 30, "700 to 1350 nm": 4.4}, "mean_interband_ε2_from_800_to_2500_nm": 40}, "structure": {"origin_choice": 2, "cell": {"a": 4.302, "c": 10.15}, "sites": [["Ca", "2c", 0.25, 0.25, 0.2521], ["Pt", "2a", 0.75, 0.25, 0], ["Pt", "2c", 0.25, 0.25, 0.6274], ["Ge", "2b", 0.75, 0.25, 0.5], ["Ge", "2c", 0.25, 0.25, 0.8699]], "relaxed_in": "r²SCAN", "starting_structure": "a calculated one from the Open Quantum Materials Database"}, "ground_state": {"method": "r²SCAN", "program": "dft", "energy_above_hull_meV_per_atom": 15, "magnetic_order": "none"}, "notes_on_the_results": {"notes": ["The free electrons' plasma energy is 4.88 eV (5.8 across c and 2.0 along c). The plasmon is given for light polarised across c, where the crystal conducts best. That polarisation's ε₁ first rises through zero at 3.32 eV, but with an ε₂ of 6.1 that is too damped to count as a plasmon. The lowest zero that is sharp, or has little loss, is the plasmon at 15.01 eV.", "Up to 8 eV, the mean ε₂ of the transitions between bands has a local peak of 7.2 at 6.0 eV. For light polarised across c, the ε₂ of the transitions between bands is already over 1 at 0.3 eV, the lowest energy that is looked at, so no onset is given. A clear window, in which it stays under 1 just above the plasmon, is looked for only where the plasmon lies under 5 eV.", "At 633 nm, depending on the polarisation, it reflects 65% across c and 72% along c, a contrast of 7 points.", "Between 0.5 and 5 eV, a small sphere of it in water absorbs with its most prominent peak at 3.12 eV, where its cross-section for each volume is 47 μm² per μm³ and ε is −0.82 + 4.1i. The sphere's plasmon needs ε₁ near −3.5 and a small ε₂.", "From 5.89 eV to 6.64 eV, ε₁ is negative for one polarisation and positive for another, and that is the widest of several such stretches. But to count as hyperbolic it has to be larger in size than ε₂ in both, and no such range is 0.05 eV wide. Within that stretch it comes nearest at 6.40 eV, where ε is 0.69 + 7.0i across c and −0.66 + 6.3i along c.", "The remaining notes are on the crystal's structure and ground state.", "The crystal lies 15 meV per atom above another structure of this formula, one from OQMD in space group P2_1/c."]}, "run_times": {"this_property": ["r²SCAN single point with independent-particle optics (10 atoms, 294 k-points, 147-point k-mesh for the optics, 163 bands, k·p interpolation between the k-points): 1.8 min on 4 vCPUs (AMD EPYC)."]}}